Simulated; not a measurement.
{"formula": "Mg8Ga3Ge2", "space_group": "Cmmm", "property": "orbital make-up of the electronic states", "method": {"name": "r²SCAN, with Löwdin's projections of the states", "program": "our DFT code", "known_error": "In our tests on 61 crystals, our DFT code and VASP agreed within 0.05 eV on a centre and 1 point on a share nine times in ten, but another choice of orbitals often changes a share by 10 to 60% of itself, and typically moves a centre by 0.1 eV, or by 0.3 for an early metal's d and 0.7 for a metal's p."}, "notes": ["Our DFT code projects the states on free atoms' orbitals, made orthogonal by Löwdin's method, and our own script averages over energy, so counts and shares are approximate.", "A shell's centre is the mean energy of the middle 80% of its filled states, over all its element's atoms, and its marks are the means around their 10% and 90% points. Its count includes its share of the bonds, so a formally empty shell has one too.", "Energies are from the Fermi level, and states are counted down to −17 eV. A shell may have gaps between its marks, so its centre is a mean and needn't be a level. Weight in a distant band can pull a mark far out, and the centre too.", "Densities of states are of both spins, and are converged to about 5%, except beside narrow peaks and in dips. Those at the Fermi level are averaged over about 0.1 eV, so beside a steep edge they take in its tail.", "The rest of the states lies in shells that aren't named, such as most elements' outer s, or in no orbital, as between the atoms. Most metals' empty p shells aren't projected on, so their neighbours' counts and shares take in part of that weight."], "values": {"filled_shells": {"Ga 4s": {"electrons_per_atom": 1.6, "centre_eV": -6.07, "lower_mark_eV": -8.6, "upper_mark_eV": -1.6}, "Ga 4p": {"electrons_per_atom": 3.2, "centre_eV": -2.49, "lower_mark_eV": -6.0, "upper_mark_eV": -0.5}, "Ge 4s": {"electrons_per_atom": 1.7, "centre_eV": -8.68, "lower_mark_eV": -9.7, "upper_mark_eV": -4.4}, "Ge 4p": {"electrons_per_atom": 4.4, "centre_eV": -2.55, "lower_mark_eV": -4.5, "upper_mark_eV": -0.8}}, "states_at_the_fermi_level_per_eV_per_atom": 0.2, "mean_states_per_eV_per_atom_in_ranges_from_the_fermi_level": {"−1.5 to 0 eV": 0.36, "−0.3 to 0 eV": 0.25, "0 to 0.3 eV": 0.19, "0 to 1.5 eV": 0.23}, "shares_at_the_fermi_level_percent": {"Ga 4p": 60, "Ge 4p": 14, "Ga 4s": 9, "Ge 4s": 1, "the rest": 16}, "states_at_the_fermi_level_per_eV_per_atom_of_its_element": {"Ga 4s": 0.078, "Ga 4p": 0.52, "Ge 4s": 0.013, "Ge 4p": 0.18}}, "structure": {"cell": {"a": 9.098, "b": 13.277, "c": 4.503}, "sites": [["Mg", "4i", 0, 0.1214, 0], ["Mg", "4i", 0, 0.365, 0], ["Mg", "8q", 0.2466, 0.1289, 0.5], ["Ga", "2c", 0.5, 0, 0.5], ["Ga", "4g", 0.2533, 0, 0], ["Ge", "4j", 0, 0.2465, 0.5]], "relaxed_in": "r²SCAN", "starting_structure": "a calculated one from the Alexandria database"}, "ground_state": {"method": "r²SCAN", "program": "our DFT code", "energy_above_hull_meV_per_atom": 67, "magnetic_order": "none"}, "notes_on_the_results": {"notes": ["Within 1.5 eV of the Fermi level the density of states, per eV and atom and averaged over about 0.1 eV, is highest (0.43) at −1.15 eV. Within 1.5 eV of the Fermi level it is lowest (0.12) at +0.40 eV."]}, "run_times": {"this_property": ["Our DFT code, r²SCAN single point with density of states (13 atoms, 200 k-points, 1,215-point k-mesh for the density of states): 28 s on 16 vCPUs (AMD EPYC)."]}}